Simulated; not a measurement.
{"formula": "K2CoBr5", "space_group": "I4mm", "property": "electric field gradients and quadrupole couplings", "method": {"name": "r²SCAN+U+rVV10 (U = 2.3 eV on Co)", "program": "dft", "known_error": "In our tests on 74 crystals, none a known magnet or with a U, 83 quadrupole couplings lay typically 10% from the measured ones, but small ones can be far off, and in four salts with nearly degenerate d orbitals Fe's Mössbauer splittings were mostly 1.6 to 3 times too large."}, "notes": ["The gradients are for atoms at rest. Vzz is the tensor's principal value of largest size. A coupling is the size of eQVzz/h, for the isotope's tabulated quadrupole moment Q (Stone, IAEA, INDC(NDS)-0833, 2021). A site's number counts its element's sites in the structure's order.", "The remaining notes are on the crystal's structure and ground state.", "In our tests on five chlorides and bromides, the gap in r²SCAN with a U was up to 1.5 eV too narrow.", "r²SCAN+U+rVV10 can choose the wrong magnetic order, or give one to a crystal that really has none."], "caution": "Some of these results are doubtful; see the notes after them.", "values": {"sites": {"K": {"Vzz_1e21_V_per_m2": 0.25, "asymmetry": 0.17, "isotope": "39K", "quadrupole_coupling_size_MHz": 0.358, "highest_NQR_line_MHz": 0.18}, "Co": {"Vzz_1e21_V_per_m2": -6.72, "asymmetry": 0.98, "isotope": "59Co", "quadrupole_coupling_size_MHz": 68.2, "highest_NQR_line_MHz": 13.1}, "Br1": {"Vzz_1e21_V_per_m2": 14.4, "asymmetry": 0.29, "Vzz_axis": "along c (towards a neighbouring Co)", "isotope": "79Br", "quadrupole_coupling_size_MHz": 108, "highest_NQR_line_MHz": 54.6}, "Br2": {"Vzz_1e21_V_per_m2": 33.1, "asymmetry": 0.18, "Vzz_axis": "towards a neighbouring Co", "isotope": "79Br", "quadrupole_coupling_size_MHz": 247, "highest_NQR_line_MHz": 124}}}, "structure": {"cell": {"a": 7.595, "c": 8.783}, "sites": [["K", "4b", 0, 0.5, 0], ["Co", "2a", 0, 0, 0.2094], ["Br", "2a", 0, 0, 0.9308], ["Br", "8c", 0.2242, 0.2242, 0.2534]], "relaxed_in": "r²SCAN+U+rVV10 (U = 2.3 eV on Co)", "starting_structure": "a guess, made by putting other elements into a known structure and scaling its cell"}, "ground_state": {"method": "r²SCAN+U+rVV10", "program": "dft", "energy_above_hull_meV_per_atom": 96, "magnetic_order": "ferromagnetic"}, "notes_on_the_results": {"notes": ["By Löwdin's projections, Br1's p orbital along the axis of Vzz holds 1.76 electrons, and the two across it 1.87 each on average; Br2's p orbital along the axis of Vzz holds 1.64 electrons, and the two across it 1.94 each on average. These counts move charge from anions to cations, so they compare only between sites with like neighbours, and to about 0.03 electron. In our tests such counts followed large changes of a gradient, but not always those of about 10%.", "The gradients are those of the magnetic state, whose order, uneven filling of the orbitals or slight distortion can give a site a gradient or an asymmetry that the structure's symmetry forbids. Where it makes a site's atoms differ, the largest is given. Vzz runs from +0.21 to +0.25 at K. An NQR line leaves out the hyperfine field of that order, which would split it.", "Where the asymmetry is near 1, Vzz's sign and axis say little.", "The remaining notes are on the crystal's structure and ground state.", "The electrons with a U may settle in several states, and this is the lowest that a search found in this cell."]}, "run_times": {"this_property": ["r²SCAN+U+rVV10 single point with electric field gradients (8 atoms, 256 k-points, spin-polarised): 57 s on 16 vCPUs (Intel Xeon).", "r²SCAN+U+rVV10 single point (8 atoms, 256 k-points, spin-polarised): 74 s on 16 vCPUs (Intel Xeon).", "Together these used 35 vCPU-minutes."]}}